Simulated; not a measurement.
{"material": "Al0.67Sc0.33N with Si on 18.8% of the cation sites and compensating vacancies on 6.25% of the cation sites, stress-free", "series": ["Wurtzites with 9 Si on cation sites and 3 cation vacancies, in a cell of 48 formula units, stress-free: the host changes", "Al0.67Sc0.33N with 9 X on cation sites and 3 cation vacancies, in a cell of 48 formula units, stress-free: the element X changes", "Al0.67Sc0.33N with 3n Si on cation sites and n cation vacancies, in a cell of 48 formula units, stress-free: the number n changes"], "method": "Plane-wave PAW DFT in our DFT code, with static nuclei, in a neutral periodic cell of 48 formula units, Al20Sc16Si9N48. Structures were searched with the learned potential PET-MAD, which also proposed the steps, and relaxed on r²SCAN+rVV10's forces at the k-point (¼, ¼, ¼). Values in r²SCAN, PBEsol and LDA are each relaxed again in that functional, on its own lattice, and HSE06's are single points on the r²SCAN+rVV10 structures. Energies, gaps and charges are taken on four k-points that include Γ, after a search for lower electronic states, which also tries spin in the main method, and in the others if the gap is narrow. A gap is between the last filled and the first empty level there, a defect's included. The smooth cutoff is centred at 570 eV, or 510 eV in HSE06. The cell's size and c/a are free, and it keeps its hexagonal shape. The cations are in one fixed quasi-random arrangement. Coordinations are Hoppe's effective ones, with their weighted bond lengths. The dopants' and vacancies' sites aren't searched again in the reversed state, so it can differ in energy.", "known_errors": ["The checks against measurements give mean differences, for r²SCAN+rVV10 unless another method is named. Our marks were set beforehand. A value's is in brackets, and changes between compositions or stresses have to be within 50% of their size, with 80% going the right way.", "The polarisation, against the remanent one of AlScN, AlBN, AlYN, AlGdN, GaScN and ZnMgO films: 7% off on 15 values (mark 10%); the changes are 37% off; 6 of 6 go the right way. This met our marks.", "The steepest slope of a uniform reversal's energy against its polarisation, in stress-free cells, against alloy films' coercive fields: 4.0 times as large on 9 values (mark 50%). This missed our marks. In clamped AlScN it's 6 times. Films switch by nuclei and moving walls.", "That slope's relative changes, against those of coercive fields: the changes are 39% off; 12 of 14 go the right way. This met our marks.", "Barriers have no measured values. Other dopants weren't checked, nor the effects of vacancies.", "VASP's r²SCAN+rVV10 differs by 1% on 6 barriers (of 228 meV per formula unit on average).", "In undoped crystals, on 24 barriers (of 409 meV per formula unit on average), the differences from the RPA are 3% for r²SCAN+rVV10, 4% for r²SCAN, 8% for PBEsol, 4% for LDA and 2% for HSE06.", "The free path is searched twice, the second time harder, and the lower sound one is kept. ", "Our DFT code warns that the Berry phases' mesh is coarse, but 2×2×4 k-points changed 7 polarisations by 0.2% at most.", "Another quasi-random arrangement of the dopants changed 12 uniform barriers by 4% on average, and 19 meV per formula unit at most."], "starting_state": {"r²SCAN+rVV10": {"a_A": 3.262, "c_A": 4.877, "c_over_a": 1.495, "mean_u": 0.4048, "least_and_most_buckling_of_a_column_A": [0.05, 0.67], "volume_per_cation_site_A3": 22.47, "by_element": {"Al": {"coordination": 3.9, "bond_A": 1.897, "bader_charge_e": 2.49}, "Sc": {"coordination": 4.0, "bond_A": 2.081, "bader_charge_e": 1.88}, "Si": {"coordination": 3.9, "bond_A": 1.767, "bader_charge_e": 3.15}, "N": {"coordination": 3.3, "bond_A": 1.892, "bader_charge_e": -2.26}}}, "gap_eV": {"r²SCAN+rVV10": 2.4, "HSE06": 3.22}}, "uniform_reversal": {"by the layered hexagonal structure": {"motion": "Each buckled layer flattens, and buckles the other way.", "no_band_to_a_reversed_state": "In r²SCAN+rVV10 the reversed state had 1 of its 24 columns turn back. It ended with a mean buckling of 0.46 Å the reversed way, 2 columns flat, and its atoms 0.20 Å rms sideways from their sites."}}, "notes_on_the_results": {"doubts": ["In PBEsol, the wurtzite phase had 1 of its 24 columns turn over. It ended with a mean buckling of 0.41 Å, 2 columns flat, and its atoms 0.20 Å rms sideways from their sites.", "In LDA, the wurtzite phase had 1 of its 24 columns turn over. It ended with a mean buckling of 0.4 Å, 2 columns flat, and its atoms 0.20 Å rms sideways from their sites."]}, "run_times": ["one route's r²SCAN+rVV10 relaxations and elastic bands in our DFT code, with starts and steps from PET-MAD (93 atoms): 995 s on 8 vCPUs (Intel Xeon).", "r²SCAN+rVV10 single points in our DFT code, with a search for lower electronic states and Bader charges (93 atoms): 597 s on 8 vCPUs (Intel Xeon).", "the phases, bands and saddle relaxed again in r²SCAN, in our DFT code, with steps from PET-MAD (93 atoms): 184 s on 8 vCPUs (Intel Xeon).", "r²SCAN single points in our DFT code, with a search for lower electronic states (93 atoms): 296 s on 8 vCPUs (Intel Xeon).", "the phases, bands and saddle relaxed again in PBEsol, in our DFT code, with steps from PET-MAD (93 atoms): 213 s on 8 vCPUs (Intel Xeon).", "PBEsol single points in our DFT code, with a search for lower electronic states (93 atoms): 118 s on 8 vCPUs (Intel Xeon).", "the phases, bands and saddle relaxed again in LDA, in our DFT code, with steps from PET-MAD (93 atoms): 200 s on 8 vCPUs (Intel Xeon).", "LDA single points in our DFT code, with a search for lower electronic states (93 atoms): 33 s on 8 vCPUs (AMD EPYC).", "HSE06 single points in our DFT code, with a search for lower electronic states (93 atoms): 699 s on 16 vCPUs (AMD EPYC)."]}